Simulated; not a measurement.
{"formula": "Zr(PO4)F", "space_group": "C2/c", "property": "point defect", "of": {"defect": "S on F's site"}, "method": {"name": "r²SCAN supercell at one k-point, searched from several starting structures in PBEsol, relaxed in VASP, given its energies by single points in our DFT code, corrected for its size, and set against HSE06's band edges", "program": "VASP 6.6.1 for the supercells' structures, with our DFT code for their energies, our DFT code for the band edges and the permittivity, and pydefect 0.10.1 for the correction", "known_error": "Twenty-four acceptors' levels were 0.26 eV from measured ones on average, and mostly too deep; formation energies were 0.5 eV off for Schottky and Frenkel pairs, nearly all in halides, and a like calculation of neutral oxygen vacancies was 0.8 eV off. All those tests but the oxygen vacancies' had VASP's energies for the supercells, and not our DFT code's. The cells weren't relaxed again in our DFT code, which would usually change the energies only slightly. A capture's relaxation and emission peak are more sensitive to that."}, "notes": ["Charges from +3 to −1 were calculated, in a supercell of 70 atoms whose images lie 10.7 Å apart. There, at one mean-value k-point, away from Γ, VASP relaxed 17 defect structures with PBEsol, and then, with r²SCAN, the best at each charge that the defect held. A relaxation stops, often at its first step in the second functional, once it is predicted to gain under 4 meV more in the first or 8 meV in the second, and that gain is counted. One that runs out of steps may have up to 50 meV left. The size correction (after Kumagai and Oba) uses a static permittivity of 7.9 to 10.6 by axis.", "The remaining notes are on the crystal's structure and ground state.", "The gap in r²SCAN is typically 20 to 30% too narrow, by our tests."], "caution": "Some of these results are doubtful; see the notes after them.", "structure": {"cell": {"a": 7.717, "b": 7.373, "c": 7.715, "beta": 117.81}, "sites": [["Zr", "4c", 0.25, 0.25, 0], ["P", "4e", 0, 0.1303, 0.25], ["O", "8f", 0.0978, 0.2494, 0.1585], ["O", "8f", 0.1553, 0.0084, 0.408], ["F", "4e", 0, 0.6632, 0.25]], "relaxed_in": "r²SCAN", "starting_structure": "a guess, made by putting other elements into another crystal's structure, and relaxing or resizing it with learned potentials"}, "values": {"host_band_gap_eV": 6.13, "stable_charges": [3, 2, 1, 0, -1], "further_charges_may_be_stable": true, "transition_levels": [{"charges": "+3/+2", "above_valence_band_eV": 1.48, "below_conduction_band_eV": 4.65}, {"charges": "+2/+1", "above_valence_band_eV": 1.56, "below_conduction_band_eV": 4.57}, {"charges": "+1/0", "above_valence_band_eV": 1.93, "below_conduction_band_eV": 4.21}, {"charges": "0/-1", "above_valence_band_eV": 2.75, "below_conduction_band_eV": 3.38}], "formation_energy_with_fermi_level_at_valence_band_top_eV": {"+3": null, "+2": -1.31, "+1": 0.25, "0": 2.17, "-1": 4.93}, "formation_energy_with_fermi_level_in_mid_gap_eV": 1.86, "growth_for_these_energies": {"favours_the_defect": "most", "chemical_potentials_from_elements_at_0_K_eV": {"S": 0.0, "F": -3.64}, "in_equilibrium_with": ["the phases into which the crystal would decompose, in its place", "elemental S", "solid ZrF₄ from the Materials Project", "solid ZrS₃ from the Materials Project"]}, "unpaired_electrons": {"+3": null, "+2": 1, "+1": 0, "0": 1, "-1": 0}, "capture_of_a_carrier": {"charge_before": 0, "captures": "electron", "zero_phonon_line_eV": 3.38, "relaxation_energy_eV": 1.29, "mean_phonon_energy_meV": 61, "huang_rhys_factor": 21.0, "classical_barrier_to_nonradiative_capture_eV": 0.85, "emission_peak_if_radiative_eV": 2.09, "emission_width_at_300_K_eV": 0.73}}, "ground_state": {"method": "r²SCAN", "program": "our DFT code", "energy_above_hull_meV_per_atom": 7, "magnetic_order": "none"}, "notes_on_the_results": {"notes": ["Aligned by the mean electrostatic potential, HSE06's valence-band top lies 0.80 eV below r²SCAN's, and its conduction-band bottom 0.42 eV above r²SCAN's, whose gap is 4.91 eV with the supercell's settings. Unless it is said below, a deep level stays put while those edges move, so its depth changes by that edge's shift.", "The formation energies and levels are from single points in our DFT code with r²SCAN, at the same k-point, on the structures that VASP relaxed: the perfect cell's and the defect's at charges of +3, +2, +1, 0 and −1. The elements' energies are our DFT code's too, as the chemical potentials are. The structures, the spins, the orbitals that decide which states count and the relaxation that follows a capture are VASP's. So are r²SCAN's own gap and band edges above, and the energy by which the perfect crystal traps a carrier, which therefore compares only roughly with the energies here.", "At a charge of −1, it has 2 Zr at 2.34 Å, where F had 2 Zr at 2.09 Å, and lies 0.5 Å off the site. At a charge of 0, with one unpaired electron and 78% of the atoms' spin on one S, it has 2 Zr at 2.52 Å and 5 O at 2.90 to 3.04 Å, where F had 2 Zr at 2.09 Å and 3 O at 2.91 to 3.01 Å, and lies 0.5 Å off the site. At a charge of +1, it has 1 O at 1.75 Å, where F had 2 Zr at 2.09 Å (of which 2 Zr are now 2.66 Å away), and lies 1.0 Å off the site. At a charge of +2, with one unpaired electron and 68% of the atoms' spin on one S, it has 1 O at 1.66 Å, where F had 2 Zr at 2.09 Å (of which 2 Zr are now 2.70 to 4.63 Å away), and lies 2.3 Å off the site. At a charge of +3, it has 2 O at 1.65 to 1.68 Å, where F had 2 Zr at 2.09 Å (of which 2 Zr are now 2.80 to 4.26 Å away), and lies 2.0 Å off the site.", "These energies put the crystal 7 meV per atom above its competing phases of other formulas, which is within the functional's error, so it is taken as level with them, which narrows the chemical potentials' range or fixes them.", "At a charge of 0 the defect can capture an electron from the conduction-band bottom, which frees 3.38 eV. The atoms then move, by 3.3 amu^½ Å in mass-weighted distance, and give 1.29 eV to phonons, so the emission peaks at 2.09 eV. Of that relaxation, 0.47 eV is the correction for the cell's size, mostly for the ions' polarisation beyond it. The motion and its forces are only those within the cell. By the forces that set off that motion, the phonons' mean energy is 61 meV, and so the Huang–Rhys factor is 21. That makes the band 0.66 eV wide at half its height in the cold, and 0.73 eV at 300 K. The two states' parabolas cross 0.85 eV up, which is the classical barrier to capture without light. Any error in HSE06's gap passes into these energies. Stiff modes rule the phonons' mean energy, so the Huang–Rhys factor is a lower bound. The electron is taken from its band's edge, though by this method it first traps itself in this crystal, by 0.76 eV, which would lower the zero-phonon line by as much. In our tests in GaN, this method's emission peaks were 0.15 to 0.9 eV too low.", "F₂ and O₂ are taken as no richer than at 1000 K and 1 bar, and all else is at 0 K. With the Fermi level near enough to the valence-band top, or less than 1.21 eV below the conduction-band bottom, its energy is below zero, so it would form until it had pushed the Fermi level back.", "The size correction reaches 2.1 eV, so the energy at a charge of +3 is less sure. The charge +2 is stable by only 0.04 eV, which is within this method's error, so it may not be stable at all. No charge more positive than +3 was calculated, though it may reach one, so a level may be missing, and the formation energy too high. At a charge of +2 and +3 it has moved so far that it is really an interstitial beside a vacancy. Only the nearest neighbours are listed, so longer bonds may be left out. HSE06 often makes so wide a gap too narrow, by a few tenths of an eV or, in the widest, by over 2 eV, so levels may lie further from one edge or both than is given, and one just inside the true gap may be missed. The edges' error also passes into the formation energies of charged states, and of those with a shallow or localised carrier.", "With two or more holes, this defect may have a lower structure than the search found, since the atoms around it can then bond or move in more ways than were tried. So the values that this is likeliest to change aren't given, and the others are for the structures that were found."]}, "run_times": {"this_property": ["Our DFT code, r²SCAN single point (14 atoms, 45 k-points): 8 s on 4 vCPUs (Intel Xeon).", "Our DFT code, HSE06 single point with band energies (14 atoms, 45 k-points, bands at 5 k-points): 53 s on 16 vCPUs (Intel Xeon).", "Our DFT code, r²SCAN single point with band energies (14 atoms, 96 k-points, bands at 4 k-points): 11 s on 4 vCPUs (Intel Xeon).", "Our DFT code, r²SCAN DFPT Γ-point phonons, permittivity and Born charges with their ground state (14 atoms, 45 k-points, further k-points of its own for the field's response): 35 s on 16 vCPUs (Intel Xeon).", "pydefect, finite-size charge corrections, 20 runs: 1 to 3 s each on 4 vCPUs, summing to 41 s.", "Our DFT code, r²SCAN single point, 6 runs (70 atoms, 1 k-point): from 35 s (charged cell) to 1.7 min (spin-polarised) on 4 vCPUs (Intel Xeon), summing to 5.6 min.", "Its runs, timed or not, include those on the perfect crystal, and any on an element, but not those behind its hull of competing phases."]}}